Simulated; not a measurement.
{"formula": "Gd5Ru2O12", "space_group": "C2/m", "property": "magnetic ordering temperature, exchange couplings and magnons", "method": {"name": "r²SCAN fit to collinear orders' energies, with a classical Monte Carlo", "program": "The DFT code and UppASD 6.0.2", "known_error": "On insulators in our tests, it came within a quarter of the measured ordering temperature for 8 of 17, and was mostly too high."}, "notes": ["These values belong to the calculated collinear order, which may well not be the real one, and another order would have others.", "The couplings are from the energies of collinear orders, with the relaxed crystal held. 25 runs were made, in cells of up to 38 atoms. The k-meshes have 18 to 36 points.", "The model leaves out anisotropy, which can hold a collinear order against a small gain.", "The Curie–Weiss temperature is much rougher than an ordering temperature, and can have the wrong sign where couplings compete.", "A coupling's neighbours are the number of such pairs that an atom of its first site has, on average.", "An element's sites are numbered as they come in the structure.", "The remaining notes are on the crystal's structure and ground state.", "r²SCAN can choose the wrong magnetic order, or give one to a crystal that really has none."], "caution": "The crystal's structure or ground state is in some doubt; see the notes after the results.", "structure": {"cell": {"a": 12.471, "b": 5.847, "c": 7.428, "beta": 107.47}, "sites": [["Gd", "2a", 0, 0, 0], ["Gd", "4i", 0.304, 0, 0.1412], ["Gd", "4i", 0.3097, 0, 0.6697], ["Ru", "4h", 0, 0.2356, 0.5], ["O", "4i", 0.0003, 0, 0.6901], ["O", "4i", 0.4996, 0, 0.3228], ["O", "8j", 0.1538, 0.2507, 0.0756], ["O", "8j", 0.162, 0.2564, 0.5811]], "relaxed_in": "r²SCAN", "starting_structure": "a calculated one from the Open Quantum Materials Database"}, "values": {"neel_temperature_K": null, "mean_field_temperature_K": null, "curie_weiss_temperature_K": 0.11, "model_keeps_the_order": false, "magnon_bandwidth_meV": null, "mean_spins_with_what_they_induce_μB": {"Gd1": 7.0, "Gd2": 7.0, "Gd3": 7.0, "Ru": 2.5}, "chief_couplings": [{"pair": "Ru–Ru", "distance_Å": 2.75, "neighbours": 1, "spins": "parallel", "J_meV": 172.9}, {"pair": "Ru–Ru", "distance_Å": 3.09, "neighbours": 1, "spins": "opposed", "J_meV": -18.5}, {"pair": "Gd3–Ru", "distance_Å": 3.38, "neighbours": 2, "spins": "half opposed", "J_meV": -1.8}, {"pair": "Gd3–Ru", "distance_Å": 3.93, "neighbours": 2, "spins": "opposed", "J_meV": -0.7}, {"pair": "Gd2–Ru", "distance_Å": 3.4, "neighbours": 2, "spins": "half opposed", "J_meV": -1.8}, {"pair": "Gd2–Gd3", "distance_Å": 3.52, "neighbours": 1, "spins": "opposed", "J_meV": -0.6}, {"pair": "Gd2–Gd3", "distance_Å": 3.7, "neighbours": 2, "spins": "half opposed", "J_meV": -0.6}, {"pair": "Gd2–Gd2", "distance_Å": 3.61, "neighbours": 2, "spins": "half opposed", "J_meV": -2.8}, {"pair": "Gd1–Gd2", "distance_Å": 3.62, "neighbours": 2, "spins": "opposed", "J_meV": -0.8}, {"pair": "Gd1–Ru", "distance_Å": 3.96, "neighbours": 4, "spins": "opposed", "J_meV": -1.8}]}, "ground_state": {"method": "r²SCAN", "program": "dft", "energy_above_hull_meV_per_atom": 0, "magnetic_order": "antiferromagnetic"}, "notes_on_the_results": {"notes": ["They are fitted to E = −Σ J e·e over pairs of unit vectors, so a positive J favours parallel spins. There are 16 couplings, out to 5.2 Å, which take in those of longer bonds. Of the couplings, 6 are too small to tell from none, and taken as none. The fit misses the energies by 0.34 meV per spin, where those energies span 58 meV per spin.", "All of one atom's couplings add up to: Gd1 +8.93, Gd2 +1.48, Gd3 +2.07, Ru +196 meV. In such a sum each counts as positive where it favours this order. In the model, parallel spins lie 12 meV per spin above this order, with the structure held.", "Cooled in UppASD, the model ends in a spiral or canted state, 0.57 meV per spin below this order. That gain is 1.9% of the cooled state's energy. In that state the Gd2–Ru pairs at 3.40 Å that are parallel in this order have a mean cosine of +0.04, and the Gd2–Gd2 pairs at 3.61 Å that are parallel in this order have a mean cosine of −0.92. The gain is under twice what the fit misses its own energies by, so it doesn't show which state is really lower.", "In a classical Monte Carlo (UppASD) it is disordered even at a twenty-fifth of the 741 K of mean field, so no ordering temperature or magnons are given. Its couplings of over a twentieth of the strongest join the spins only into chains.", "With the same couplings, quantum spins that all had one S would have mean-field and Curie–Weiss temperatures (S + 1)/S times as large as these classical ones. But the model's moments differ in size, and if the real spins do too, no such factor holds.", "The remaining notes are on the crystal's structure and ground state.", "Without a U, the gap in r²SCAN of a compound with moments on an open d shell can be several times too narrow.", "The ground state leaves out spin–orbit coupling, which is strong on Ru, and can change or remove the moments, and with them the order and any gap."]}, "run_times": {"this_property": ["r²SCAN single point, 17 runs (38 atoms, spin-polarised): from 23 s (25 k-points) to 2.0 min (24 k-points) on 16 vCPUs, summing to 14 min.", "r²SCAN single point, 8 runs (19 atoms, 36 k-points, spin-polarised): 73 s to 1.9 min each on 4 vCPUs, summing to 13 min.", "UppASD, classical Heisenberg Monte Carlo temperature scan with the model's ground state (14 spins and 56 couplings per cell, supercells of some thousands of spins): 17 s on 16 vCPUs (AMD EPYC).", "Together these used 4.7 vCPU-hours."]}}